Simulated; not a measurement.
{"formula": "YbAg", "space_group": "Pnma", "property": "Bader charges", "method": {"name": "r²SCAN, with Bader's analysis of the density", "program": "our DFT code", "known_error": "In our tests on over 100 crystals, our DFT code's and VASP's mean charges of an element differed by 0.01 e in the median, and by about 0.3 e at most, in perchlorates, where our DFT code's match a calculation with all the electrons."}, "notes": ["A Bader charge is not an oxidation state: in a salt it's usually smaller, and in an alloy it also counts how the atoms share the space.", "Our own script averages the atoms' charges, and gives any maximum of the density on a bond between two like atoms of a non-metal or metalloid to those atoms.", "Electrons between the atoms, as in an electride, count as an atom's unless the density has a maximum there.", "The values leave out spin–orbit coupling.", "The remaining notes are on the crystal's structure and ground state.", "r²SCAN binds trivalent Yb too weakly, by about 0.6 eV for each Yb atom beyond its usual error, and divalent YbCl₂ by 0.4, in our tests against measurement. It also puts Yb's filled 4f levels too high, which narrows the gap of a compound of divalent Yb or closes it."], "caution": "The crystal's structure or ground state is in some doubt; see the notes after the results.", "structure": {"cell": {"a": 7.412, "b": 4.622, "c": 5.884}, "sites": [["Yb", "4c", 0.1796, 0.25, 0.137], ["Ag", "4c", 0.038, 0.25, 0.6379]], "relaxed_in": "r²SCAN", "starting_structure": "a calculated one from the Materials Project"}, "values": {"mean_charges_e": {"Yb": 1.27, "Ag": -1.27}, "mean_basin_volumes_Å3": {"Yb": 19.5, "Ag": 30.9}}, "ground_state": {"method": "r²SCAN", "program": "our DFT code", "energy_above_hull_meV_per_atom": 0, "magnetic_order": "none"}, "notes_on_the_results": {"notes": ["The remaining notes are on the crystal's structure and ground state.", "Spin–orbit coupling takes the ground state's density of states at the Fermi level from 0.79 to 2.45 per eV per atom. So large a change may come from a sharp peak, and is then unreliable."]}, "run_times": {"this_property": ["Our DFT code, r²SCAN single point with Bader charges (8 atoms, 480 k-points): 51 s on 4 vCPUs (AMD EPYC)."]}}